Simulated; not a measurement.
{"material": "amorphous Hf₃₀Al₂₉Ti₂₂Nb₁₉ oxide", "family": "amorphous high-κ oxides", "design": {"base": "Al", "second": "Hf", "second_percent": 30, "third": "Ti", "third_percent": 22, "fourth": "Nb", "fourth_percent": 19, "nitrogen": 0}, "nominal_atomic_percent": {"Al": 9.83, "Hf": 10.17, "Nb": 6.44, "O": 66.1, "Ti": 7.46}, "method": "One cell of this glass, which learned potentials quenched from the melt and DFT then relaxed. One cell's values scatter about the glass's. Springs kept the hot anions from pairing. So fast a quench leaves more disorder than a real glass has, and the composition may really crystallise or unmix. VASP then calculated the cells in r²SCAN+rVV10 at one k-point, without spin. A cell counts as relaxed if no force is over 0.15 eV/Å. A learned potential proposes how the ions follow a strain or a field, and directions in which it slides are pinned. That can leave one cell's modulus a fifth too high. The moduli are Voigt's averages, an upper bound. Neighbours are counted within 1.32 times the cation's usual distance to its three nearest anions, and their means are over the cations. The mean bond length averages each kind of bond's median. The formation energy is from the elements' crystals and molecules, whose runs had their own cutoff and k-meshes, with no correction. The electrons' responses are plain r²SCAN's. The spectrum is of independent electrons on a finer mesh, with the empty bands raised by HSE06's shift. Tauc's line is fitted where α is 30,000 to 200,000 per cm, and no gap is given where it ends well below the cells' lowest transitions. The index is at 633 nm, from ε∞ in a finite field, with that spectrum's dispersion.", "check_against_measurements": {"summary": "Against measurements on dense films and bulk glasses of oxides and oxynitrides, this method's mean error, and its root-mean-square error in a change, were: density 1% low and 5% (45 cases); Young's modulus 18% low and 21% (29 cases); index 1% high and 3% (34 cases); dielectric constant κ 3% low and 37% (76 cases); Tauc gap 13% low and 23% (31 cases, and 1 with no value). Over amorphous materials of all sorts, they were 1% high and 2% for 50 bond lengths, and 1% high and 13% for 53 coordination numbers. No formation energy or thermal conductivity was compared.", "properties": {"density": {"bar": "met", "least_change_taken_as_resolved": "12%"}, "Young's modulus": {"bar": "missed, with an error in a change of 21% (23% among films), against a bar of 11% and 64% for predicting no change", "least_change_taken_as_resolved": "26%"}, "refractive index": {"bar": "missed, with an error in a change of 4.1% among films, against a bar of 3.5% and 19% for predicting no change", "least_change_taken_as_resolved": "7%"}, "dielectric constant κ": {"bar": "missed, with an error in a change of 37% (45% among films), against a bar of 15% and 90% for predicting no change", "least_change_taken_as_resolved": "57%"}, "Tauc gap": {"bar": "missed, with an error in a change of 23%, against a bar of 9% and 39% for predicting no change", "least_change_taken_as_resolved": "26%"}, "mean bond length": {"bar": "missed, with an error in a change of 2.7% among films, against a bar of 2% and 22% for predicting no change", "least_change_taken_as_resolved": "4%"}, "mean coordination number": {"bar": "missed, with an error in a change of 13% (15% among films), against a bar of 10% and 69% for predicting no change", "least_change_taken_as_resolved": "17%"}}}, "atoms_in_the_cell": {"Al": 10, "Hf": 10, "Nb": 6, "O": 66, "Ti": 8}, "density_g_per_cm3": 5.407, "youngs_modulus_gpa": 120.487, "mean_coordination": 5.382, "mean_bond_length_angstrom": 1.948, "formation_energy_ev_per_atom": -3.303, "static_dielectric_constant": 15.087, "refractive_index": 2.036, "tauc_gap_ev": 4.475, "bulk_modulus_gpa": 96.413, "shear_modulus_gpa": 46.638, "electronic_dielectric_constant": 3.988, "hse06_gap_between_levels_at_gamma_ev": 4.046, "failures": [], "structure_from_the_learned_potential": {"cubic_cell_side_angstrom": 10.774, "positions_angstrom": {"Al": [[6.356, 2.517, 0.957], [7.484, 2.992, 4.147], [6.269, 0.729, 9.102], [5.852, 2.543, 6.481], [8.994, 1.247, 10.692], [6.897, 5.178, 1.564], [10.001, 6.485, 2.074], [4.496, 6.813, 10.579], [10.697, 3.222, 2.012], [8.0, 6.095, 4.094]], "Hf": [[1.172, 2.787, 7.875], [2.096, 5.117, 1.946], [6.231, 3.971, 9.2], [0.437, 10.472, 5.94], [5.083, 7.648, 2.783], [2.013, 7.773, 3.787], [3.031, 2.422, 10.575], [9.479, 4.435, 10.179], [2.278, 8.268, 8.277], [3.683, 9.833, 10.741]], "Nb": [[4.808, 4.536, 3.869], [8.81, 8.127, 9.797], [7.248, 8.975, 6.687], [4.093, 10.432, 5.552], [2.19, 0.494, 2.86], [4.799, 6.0, 7.167]], "O": [[5.703, 6.349, 1.043], [0.569, 1.464, 2.564], [6.012, 2.213, 8.226], [1.762, 9.592, 2.507], [10.044, 2.714, 7.255], [7.957, 4.56, 4.876], [9.747, 0.751, 9.226], [10.099, 5.042, 6.142], [7.385, 4.126, 0.19], [0.421, 4.363, 9.113], [8.954, 6.324, 10.221], [2.983, 5.756, 0.092], [9.001, 0.268, 1.382], [8.089, 7.922, 8.057], [10.093, 0.938, 4.901], [1.987, 9.67, 9.782], [9.762, 6.766, 3.884], [1.086, 6.935, 9.228], [6.797, 10.28, 7.927], [5.255, 5.769, 9.19], [4.709, 0.353, 9.763], [1.553, 1.473, 9.638], [10.547, 4.977, 1.192], [6.509, 9.184, 2.572], [2.868, 3.644, 8.912], [3.502, 6.288, 2.952], [3.086, 0.746, 1.145], [4.006, 8.162, 9.458], [9.369, 8.037, 1.333], [9.002, 9.692, 3.415], [9.024, 9.557, 6.147], [0.808, 4.193, 3.373], [1.046, 6.876, 2.257], [5.774, 4.343, 7.151], [5.938, 9.911, 5.286], [7.75, 7.621, 5.081], [9.141, 2.799, 3.049], [3.273, 9.279, 6.767], [5.56, 3.064, 4.749], [5.011, 3.119, 10.72], [6.117, 6.04, 3.581], [4.207, 5.374, 5.442], [4.164, 8.291, 1.14], [4.205, 0.432, 3.623], [3.514, 3.778, 2.843], [5.735, 7.513, 6.834], [7.596, 2.475, 6.02], [0.516, 8.774, 4.82], [1.777, 3.668, 6.215], [1.185, 0.85, 7.355], [4.551, 1.226, 6.354], [5.885, 0.988, 1.707], [7.447, 1.169, 3.787], [1.703, 6.371, 5.123], [8.284, 5.849, 2.305], [7.281, 1.553, 10.377], [3.863, 8.579, 4.106], [8.187, 4.22, 8.492], [1.755, 3.351, 0.958], [7.481, 9.169, 10.686], [10.253, 9.166, 9.84], [6.435, 3.652, 2.472], [9.798, 2.703, 0.451], [2.126, 0.21, 4.847], [0.622, 9.283, 7.611], [2.997, 6.289, 7.795]], "Ti": [[2.008, 5.432, 9.273], [9.379, 0.977, 3.301], [6.02, 0.156, 3.228], [8.235, 9.361, 1.634], [0.821, 4.811, 5.185], [0.532, 10.696, 8.998], [9.414, 8.436, 4.624], [8.785, 3.808, 6.708]]}}, "structure_relaxed_by_dft": {"cubic_cell_side_angstrom": 10.755, "positions_angstrom": {"Al": [[6.346, 2.504, 0.959], [7.48, 2.98, 4.133], [6.226, 0.72, 9.096], [5.826, 2.525, 6.475], [8.971, 1.246, 10.647], [6.893, 5.163, 1.57], [9.993, 6.478, 2.056], [4.494, 6.809, 10.57], [10.685, 3.221, 1.989], [8.007, 6.083, 4.086]], "Hf": [[1.201, 2.777, 7.832], [2.102, 5.111, 1.944], [6.223, 3.956, 9.181], [0.409, 10.458, 5.952], [5.085, 7.627, 2.79], [2.009, 7.766, 3.788], [3.039, 2.399, 10.549], [9.459, 4.416, 10.141], [2.244, 8.248, 8.283], [3.658, 9.814, 10.75]], "Nb": [[4.8, 4.533, 3.872], [8.824, 8.118, 9.794], [7.227, 8.965, 6.678], [4.062, 10.385, 5.537], [2.182, 0.508, 2.869], [4.779, 5.995, 7.176]], "O": [[5.693, 6.335, 1.059], [0.546, 1.464, 2.543], [5.977, 2.2, 8.216], [1.768, 9.579, 2.507], [10.054, 2.677, 7.175], [7.965, 4.539, 4.859], [9.708, 0.765, 9.167], [10.083, 5.063, 6.15], [7.379, 4.123, 0.189], [0.414, 4.334, 9.062], [8.955, 6.307, 10.188], [2.989, 5.753, 0.103], [8.98, 0.267, 1.356], [8.117, 7.944, 8.047], [10.08, 0.952, 4.877], [1.982, 9.659, 9.769], [9.76, 6.763, 3.871], [1.059, 6.908, 9.236], [6.746, 10.253, 7.925], [5.252, 5.768, 9.183], [4.652, 0.389, 9.762], [1.529, 1.489, 9.626], [10.542, 4.975, 1.166], [6.511, 9.154, 2.588], [2.876, 3.638, 8.886], [3.495, 6.287, 2.965], [3.066, 0.758, 1.15], [3.986, 8.155, 9.453], [9.351, 8.023, 1.309], [9.011, 9.685, 3.394], [8.998, 9.572, 6.118], [0.802, 4.196, 3.361], [1.051, 6.875, 2.251], [5.742, 4.332, 7.149], [5.932, 9.878, 5.287], [7.747, 7.602, 5.077], [9.117, 2.798, 3.033], [3.23, 9.241, 6.753], [5.547, 3.063, 4.752], [5.003, 3.121, 10.708], [6.125, 6.014, 3.57], [4.202, 5.383, 5.442], [4.17, 8.278, 1.154], [4.198, 0.426, 3.61], [3.518, 3.773, 2.821], [5.734, 7.509, 6.847], [7.575, 2.456, 6.008], [0.518, 8.775, 4.817], [1.806, 3.663, 6.171], [1.236, 0.833, 7.345], [4.534, 1.205, 6.334], [5.87, 0.959, 1.68], [7.435, 1.165, 3.767], [1.685, 6.384, 5.148], [8.283, 5.842, 2.297], [7.255, 1.556, 10.353], [3.863, 8.576, 4.113], [8.184, 4.162, 8.469], [1.758, 3.347, 0.948], [7.462, 9.158, 10.655], [10.253, 9.185, 9.876], [6.432, 3.629, 2.467], [9.786, 2.69, 0.438], [2.113, 0.212, 4.84], [0.585, 9.256, 7.618], [2.974, 6.271, 7.801]], "Ti": [[1.988, 5.402, 9.281], [9.383, 0.976, 3.272], [6.011, 0.151, 3.218], [8.21, 9.343, 1.621], [0.816, 4.817, 5.181], [0.529, 10.685, 8.997], [9.405, 8.426, 4.614], [8.786, 3.776, 6.678]]}}, "run_times": ["melt and quench on the learned potential PET-MAD-S 1.6 (with VASP's single points, to correct its pressure), 6 runs (97 to 100 atoms): 6,225 to 8,397 s each on 4 vCPUs (AMD EPYC).", "r²SCAN+rVV10 relaxation in VASP, 6 runs (97 to 100 atoms): 377 to 2,276 s each on 16 vCPUs (AMD EPYC, Intel Xeon).", "r²SCAN response to a field in VASP, 4 runs (97 to 100 atoms): 2,141 to 3,053 s each on 16 vCPUs (AMD EPYC).", "r²SCAN+rVV10 force constants in VASP, 4 runs (97 to 100 atoms): 522 to 915 s each on 16 vCPUs (AMD EPYC).", "r²SCAN+rVV10 elastic constants in VASP, 6 runs (97 to 100 atoms): 902 to 2,599 s each on 16 vCPUs (AMD EPYC).", "HSE06 levels in VASP, 4 runs (97 to 100 atoms): 197 to 419 s each on 16 vCPUs (AMD EPYC, Intel Xeon).", "r²SCAN optical spectrum in VASP, 4 runs (97 to 100 atoms): 750 to 1,183 s each on 16 vCPUs (AMD EPYC)."]}